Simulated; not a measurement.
{"formula": "HfAlGe", "space_group": "Cmcm", "property": "relaxed structure and formation energy", "method": {"name": "r²SCAN", "program": "dft", "known_error": "On alloys and other crystals with few anions or none in our tests, it missed measured formation enthalpies by 0.05 eV per atom and volumes by 1.5% on average. Its competing phases and elements may have used any of our builds. Put on one zero, their energies agreed within 0.13 meV per atom in nine of ten, but about one magnetic run in fifty ended in another state."}, "notes": ["A learned potential took the relaxation's first steps, and DFT finished it. No distortion of lower symmetry was looked for, except any that an order of spins or orbitals brings, so the crystal may be unstable against one.", "The values with spin–orbit coupling rest on a further run, with no atom moved. All the others leave it out.", "The hull is built from a list of measured and predicted phases of these elements, in the same method. Most of those were relaxed by a learned potential and then loosely by DFT, which in a few left the potential's cell as it was.", "In our tests the cohesive energies of 22 transition metals missed by 0.4 eV per atom on average, and a compound carries its elements' errors in proportion.", "The states at the Fermi level are averaged over about 0.1 eV.", "The formation energy is relative to hcp Hf, fcc Al and diamond Ge.", "Our list of phases has no other structure of this formula, so none was compared."], "structure": {"cell": {"a": 3.849, "b": 14.452, "c": 3.824}, "sites": [["Hf", "4c", 0, 0.0932, 0.25], ["Al", "4c", 0, 0.7512, 0.25], ["Ge", "4c", 0, 0.4273, 0.25]], "relaxed_in": "r²SCAN", "before_relaxation": {"source": "a calculated one from the Alexandria database", "space_group": "Cmcm", "cell": {"a": 3.852, "b": 14.509, "c": 3.872}, "sites": [["Hf", "4c", 0, 0.093, 0.25], ["Al", "4c", 0, 0.7517, 0.25], ["Ge", "4c", 0, 0.4268, 0.25]]}}, "values": {"formation_energy_eV_per_atom": -0.457, "energy_above_hull_meV_per_atom": 64, "cohesive_energy_eV_per_atom": 5.07, "band_gap_eV": 0.0, "states_at_fermi_level_per_eV_per_atom": 0.41, "unenhanced_sommerfeld_coefficient_mJ_per_K2_per_mol_of_atoms": 0.97, "density_g_per_cm3": 8.68, "volume_Å3_per_atom": 17.73, "magnetic_order": "none", "formation_energy_with_spin_orbit_eV_per_atom": -0.458, "band_gap_with_spin_orbit_eV": 0.0, "states_at_fermi_level_with_spin_orbit_per_eV_per_atom": 0.42, "dimensions_of_bonding": 3, "is_polar": false, "nearest_neighbours_Å": {"Al–Al": 2.71, "Hf–Ge": 2.73}, "neighbours": {"Hf": "6 Ge (4 at 2.73 and 2 at 3.07 Å), 4 Al (2 at 2.95 and 2 at 2.99 Å) and 2 Hf at 3.30 Å [distorted cuboctahedron]", "Al": "4 Al at 2.71 Å, 4 Hf (2 at 2.95 and 2 at 2.99 Å) and 4 Ge (2 at 3.19 and 2 at 3.21 Å) [distorted cuboctahedron]", "Ge": "6 Hf (4 at 2.73 and 2 at 3.07 Å), 2 Ge at 2.84 Å and 4 Al (2 at 3.19 and 2 at 3.21 Å) [distorted cuboctahedron]"}, "lowest_mixture_of_other_formulas": [{"formula": "Hf2AlGe3", "space_group": "Amm2", "share_of_atoms": 0.56, "formation_energy_eV_per_atom": -0.515, "structure_is_by_analogy": true}, {"formula": "HfAl3", "space_group": "I4/mmm", "share_of_atoms": 0.32, "formation_energy_eV_per_atom": -0.439, "structure_is_from": "the Materials Project"}, {"formula": "Hf5Ge4", "space_group": "Pnma", "share_of_atoms": 0.12, "formation_energy_eV_per_atom": -0.763, "structure_is_from": "the Materials Project"}], "energy_above_that_mixture_meV_per_atom": 64}, "notes_on_the_results": {"notes": ["No lower state came from starting with parallel or opposed spins."]}, "run_times": {"relaxation_and_ground_state": ["The learned potential PET-MAD, first guess at the structure, which DFT may not use (6 atoms): 15 s on 4 vCPUs (AMD EPYC).", "r²SCAN single point, 10 runs: from 6 s (6 atoms, 336 k-points, light settings) to 17 s (12 atoms, 160 k-points, spin-polarised, light settings) on 4 vCPUs, summing to 1.9 min.", "r²SCAN single point, 3 runs (12 atoms, spin-polarised, light settings): from 9 s to 10 s (both of those: 168 k-points) on 16 vCPUs, summing to 28 s.", "r²SCAN relaxation (6 atoms, 384 k-points, 6 steps): 21 s on 4 vCPUs (Intel Xeon).", "r²SCAN relaxation (6 atoms, 800 k-points, 5 steps): 13 s on 16 vCPUs (Intel Xeon).", "r²SCAN single point with band energies (6 atoms, 400 k-points, bands at 351 k-points): 7 s on 16 vCPUs (AMD EPYC).", "r²SCAN single point with density of states (6 atoms, 160 k-points, 1,280-point k-mesh for the density of states): 13 s on 4 vCPUs (AMD EPYC).", "r²SCAN+SOC single point with density of states (6 atoms, 160 k-points, 1,280-point k-mesh for the density of states): 18 s on 16 vCPUs (AMD EPYC).", "Together these used 28 vCPU-minutes."]}}